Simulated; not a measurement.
{"formula": "InP", "space_group": "F-43m", "property": "the electronic and static permittivities, Born charges and optical vibrations at Γ", "method": {"name": "the dielectric response, starting from the crystal as relaxed in PBE", "program": "our DFT code", "run_in": "PBE", "as_run": ["Our DFT code calculated the response to a field and the vibrations at Γ by perturbation theory in PBE, for the relaxed crystal. The k-mesh may be coarse for the vibrations. It wasn't refined further, since a small error in their forces would change the static permittivity by under 4%."], "by_quantity": ["birefringence: PBE, of the electrons alone, at long wavelengths; in size", "refractive index: PBE, of the electrons alone, at long wavelengths"], "in_general": "Perturbation theory gives the electronic permittivity and, except in most magnets, the Born charges. Where it can't take the ground state's functional, another stands in. Harmonic vibrations give the ions' part. Against measurements, r²SCAN's electronic permittivity was typically 5% off (HSE06's 2%), at worst 31% high or 66% low, and the top frequency 3%. Across 120 crystals, r²SCAN's static permittivity was typically 4% off below 20, and 21% above. Our DFT code gives the electrons' response and force constants. A repeat uses VASP. Our own scripts take slopes where runs give only forces or Berry phases, impose symmetry and sum rules, find the modes, and apply Gonze and Lee's formulas.", "caveats": ["In our tests r²SCAN's ε∞ was 7% above measurement in GaAs, but 29% in Cu₂O, whose band edge has d states."]}, "notes": ["Our DFT code calculated the response to a field and the vibrations at Γ by perturbation theory in PBE, for the relaxed crystal. The k-mesh may be coarse for the vibrations. It wasn't refined further, since a small error in their forces would change the static permittivity by under 4%."], "caution": "Some of these results are doubtful; see the notes after them.", "values": {"electronic_permittivity": 11.87, "static_permittivity": 15.1, "refractive_index": 3.445, "birefringence": 0, "lowest_optical_vibration_at_Γ_in_cm⁻¹": 284, "highest_vibration_at_Γ_without_the_longitudinal_shift_in_cm⁻¹": 284, "highest_vibration_at_Γ_with_the_longitudinal_shift_in_cm⁻¹": 320}, "structure": {"cell": {"a": 5.959}, "sites": [["In", "4a", 0, 0, 0], ["P", "4c", 0.25, 0.25, 0.25]], "relaxed_in": "PBE", "starting_structure": "a measured one from the Crystallography Open Database"}, "notes_on_the_results": {"notes": ["Electronic permittivity ε∞, with the ions held: 11.87. Well below the gap and above the vibrations, the mean gives a refractive index of 3.445. In PBE, whose gaps are usually too narrow, the least direct gap is only 0.44 eV, so the index and the figures that follow from it may be too large. In our tests r²SCAN's ε∞ was 7% above measurement in GaAs, but 29% in Cu₂O, whose band edge has d states.", "Born charges in e, as means over directions: In +2.60, P −2.60.", "Static permittivity, with the ions free and the cell held: 15.1. The ions' part comes from the vibration at 284 cm⁻¹, whose kinetic energy is 79% P and 21% In.", "Optical vibrations at Γ, without the longitudinal shift, in cm⁻¹: 284* (×3). Those marked * are infrared-active. With the field that a long polar wave brings, the highest frequency in any direction is 320 cm⁻¹."], "on_the_method": {"caveats": ["In PBE, whose gaps are usually too narrow, the least direct gap is only 0.44 eV, so the index and the figures that follow from it may be too large."]}}, "run_times": {"this_calculation": ["Our DFT code, PBE DFPT Γ-point phonons, permittivity and Born charges with their ground state (2 atoms, 9×9×9 k-mesh, 12×12×12 non-uniform k-mesh for the field's response in a reduced basis): 79 s on 4 vCPUs (Intel Xeon)."]}}